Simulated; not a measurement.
{"formula": "LaHBrCl", "space_group": "R3m", "property": "orbital make-up of the electronic states", "method": {"name": "r²SCAN+rVV10, with Löwdin's projections of the states", "program": "our DFT code", "known_error": "In our tests on 61 crystals, our DFT code and VASP agreed within 0.05 eV on a centre and 1 point on a share nine times in ten, but another choice of orbitals often changes a share by 10 to 60% of itself, and typically moves a centre by 0.1 eV, or by 0.3 for an early metal's d and 0.7 for a metal's p."}, "notes": ["Our DFT code projects the states on free atoms' orbitals, made orthogonal by Löwdin's method, and our own script averages over energy, so counts and shares are approximate.", "A shell's centre is the mean energy of the middle 80% of its filled states, over all its element's atoms, and its marks are the means around their 10% and 90% points. Its count includes its share of the bonds, so a formally empty shell has one too.", "Energies are from the valence-band top, and states are counted down to −12 eV, or −17 for La 5d, Br 4p and Cl 3p. A shell may have gaps between its marks, so its centre is a mean and needn't be a level. Weight in a distant band can pull a mark far out, and the centre too.", "The shares of the highest filled and the lowest empty state are means over any states that are degenerate with them. Those within 0.3 eV can differ, since a flatter band nearby can outweigh that state.", "The rest of the states lies in shells that aren't named, such as most elements' outer s, or in no orbital, as between the atoms. Most metals' empty p shells aren't projected on, so their neighbours' counts and shares take in part of that weight.", "The d shell of La is wide enough to take in part of the neighbours' states, so its weight in the filled states can be too high.", "The f shell of La is empty in the free atom, so its count is mixed in from other states, and its weight in the filled states depends much on the projection.", "r²SCAN puts the empty f levels of La too low, so their share of the lowest empty states can be too high.", "These states are calculated without spin–orbit coupling, which would split Br 4p.", "The remaining notes are on the crystal's structure and ground state.", "The gap of a halide in r²SCAN+rVV10 is typically 25 to 35% too narrow, by our tests."], "structure": {"cell": {"a": 4.068, "c": 20.093}, "sites": [["La", "3a", 0, 0, 0], ["H", "3a", 0, 0, 0.3344], ["Br", "3a", 0, 0, 0.7649], ["Cl", "3a", 0, 0, 0.5798]], "relaxed_in": "r²SCAN+rVV10", "starting_structure": "a calculated one from the Alexandria database"}, "values": {"filled_shells": {"La 5d": {"electrons_per_atom": 1.8, "centre_eV": null, "lower_mark_eV": null, "upper_mark_eV": -0.3}, "La 4f": {"electrons_per_atom": 0.2, "centre_eV": -0.82, "lower_mark_eV": -2.1, "upper_mark_eV": -0.1}, "H 1s": {"electrons_per_atom": 1.1, "centre_eV": -0.87, "lower_mark_eV": -2.8, "upper_mark_eV": -0.1}, "Br 4p": {"electrons_per_atom": 5.3, "centre_eV": -1.23, "lower_mark_eV": -2.4, "upper_mark_eV": -0.5}, "Cl 3p": {"electrons_per_atom": 5.4, "centre_eV": -1.99, "lower_mark_eV": -2.8, "upper_mark_eV": -0.9}}, "shares_within_0.3_eV_of_the_valence_band_top_percent": {"H 1s": 33, "Br 4p": 31, "La 5d": 17, "Cl 3p": 11, "La 4f": 5, "the rest": 3}, "shares_within_0.3_eV_of_the_conduction_band_bottom_percent": {"La 4f": 84, "La 5d": 12, "Br 4p": 1, "Cl 3p": 1, "the rest": 2}, "shares_of_the_highest_filled_state_percent": {"Br 4p": 39, "H 1s": 31, "Cl 3p": 13, "La 4f": 9, "La 5d": 6, "the rest": 2}, "shares_of_the_lowest_empty_state_percent": {"La 5d": 50, "La 4f": 31, "Cl 3p": 3, "Br 4p": 2, "H 1s": 1, "the rest": 13}}, "ground_state": {"method": "r²SCAN+rVV10", "program": "our DFT code", "energy_above_hull_meV_per_atom": 0, "magnetic_order": "none"}, "notes_on_the_results": {"notes": ["Part of La 5d lies far down, among the s bands, which pull its lower mark down to −10.5 eV, and can pull its centre too, which comes out at −2.15 eV, so neither is given as a value."]}, "run_times": {"this_property": ["Our DFT code, r²SCAN+rVV10 single point with density of states (4 atoms, 7×7×7 k-mesh, 16×16×16 k-mesh for the density of states): 12 s on 16 vCPUs (Intel Xeon)."]}}